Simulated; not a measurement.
{"formula": "Ca(BF4)2", "space_group": "C2/m", "property": "large polarons", "method": {"name": "r²SCAN, by Fröhlich's model and Feynman's solution of it, from the band masses, the Born charges and the vibrations at Γ", "program": "dft", "known_error": "In our tests on six simple semiconductors and halides, the electrons' coupling lay within 20% of the value that follows from measurements in five (listed by Devreese, arXiv:cond-mat/0004497) and was half of it in CuCl (whose measured phonon we took from memory), and holes, edges of d or f bands and compounds of Pb, Bi or Po weren't tested."}, "notes": ["Masses are in electron masses, at the polar phonons' energy from each band edge, and α is the Fröhlich coupling. The model leaves out short-range forces, which can trap a carrier whatever its α.", "Here k is in the reciprocal vectors of the cell that is given.", "The remaining notes are on the crystal's structure and ground state.", "The gap of a halide in r²SCAN is typically 25 to 35% too narrow, by our tests."], "caution": "Some of these results are doubtful; see the notes after them.", "values": {"electron_frohlich_coupling": 3.85, "electron_polaron_binding_meV": 268, "electron_polaron_mass_m_e": 1.8, "hole_frohlich_coupling": null, "hole_polaron_binding_meV": null, "hole_polaron_mass_m_e": null, "mean_longitudinal_polar_phonon_meV": 66}, "structure": {"cell": {"a": 9.663, "b": 5.585, "c": 5.239, "beta": 90.28}, "sites": [["Ca", "2a", 0, 0, 0], ["B", "4i", 0.3304, 0, 0.3261], ["F", "4i", 0.1886, 0, 0.2557], ["F", "4i", 0.3454, 0, 0.5837], ["F", "8j", 0.1079, 0.295, 0.7844]], "relaxed_in": "r²SCAN", "starting_structure": "a guess, made by putting other elements into another crystal's structure, and relaxing or resizing it with learned potentials"}, "ground_state": {"method": "r²SCAN", "program": "dft", "energy_above_hull_meV_per_atom": 37, "magnetic_order": "none"}, "notes_on_the_results": {"notes": ["ε∞ is 1.82 and ε₀ is 3.87, and 1/ε∞ − 1/ε₀, as a mean over directions, is 0.290. The longitudinal polar modes that screen most lie between 36 and 154 meV. One mean stands for them only roughly.", "Electrons, at Γ: the conductivity mass is 0.76, and α uses ⟨√m⟩² = 0.76. Summed over the polar modes, α is 3.85, and with a mean phonon of 66 meV the length √(ħ/2mω) is 8.7 Å. The polaron is bound by 268 meV, and its mass is 1.8.", "Holes, at a point near k = (0.67, 0, 0.11): the conductivity mass is 9.3, and α uses ⟨√m⟩² = 12. Summed over the polar modes, α is 15.06, and with a mean phonon of 66 meV the length √(ħ/2mω) is 2.2 Å. The polaron is bound by 1770 meV, and its mass is 23000. With the band's anisotropy, the coupling is taken to add to the polaron's mass as α = 19.46 would in a round band. By direction and band, the masses run from about 3.9 to 30 or more, so one mass stands for them only roughly. The polaron's binding and mass are unsure, since so strongly coupled a carrier may well trap itself and hop, which a large polaron's model doesn't describe. None of these numbers for the holes counts as a value, since in r²SCAN another valley at a point near k = (1, 0.29, −0.5), or a flat stretch of the band, lies within 0.05 eV of their edge, and the model leaves that out.", "The lowest vibration at Γ, at 24 cm⁻¹, is too near zero to tell whether the crystal would distort.", "The remaining notes are on the crystal's structure and ground state.", "The crystal's relaxation moved far from the starting structure.", "The crystal lies 37 meV per atom above another structure of this formula, in space group Pbca."]}, "run_times": {"this_property": ["r²SCAN DFPT Γ-point phonons, permittivity and Born charges with their ground state (11 atoms, 64 k-points, further k-points of its own for the field's response): 15 s on 16 vCPUs (Intel Xeon).", "r²SCAN single point with band energies, 5 runs (11 atoms, 64 k-points): from 4 s (bands at 1 k-point) to 9 s (bands at 105 k-points) on 4 vCPUs (AMD EPYC), summing to 28 s.", "r²SCAN single point with band energies (11 atoms, 64 k-points, bands at 197 k-points): 7 s on 16 vCPUs (Intel Xeon).", "Together these used 7.7 vCPU-minutes."]}}